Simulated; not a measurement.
{"formula": "Cr3Si", "space_group": "Pm-3n", "property": "Raman spectrum", "method": {"name": "harmonic modes at Γ, from force constants by displacements in r²SCAN", "program": "The DFT code, with our own scripts for the modes and their symmetries", "known_error": "In our tests on 8 metals, half of 23 measured Raman lines were met within 2.1%, but three were 13 to 15% off."}, "notes": ["The lines' areas aren't calculated.", "The magnetic order has less symmetry than the atoms, and the modes are averaged over its domains, so any splitting that it causes is left out.", "Scattering by magnons is left out.", "The k-points can move a metal's low modes far: in our tests a denser mesh raised one by half in one metal, and made a large imaginary one real in another.", "The remaining notes are on the crystal's structure and ground state.", "r²SCAN can give a metal moments that are too large, or that the real one lacks, and can choose the wrong order."], "caution": "Some of these results are doubtful; see the notes after them.", "values": {"lines_allowed_by_symmetry": 2, "strongest_line_cm-1": null, "strongest_line_percent_of_area": null, "strongest_line_efficiency_1e-9_per_cm_per_sr": null, "total_efficiency_1e-9_per_cm_per_sr": null, "lines": [{"frequency_cm-1": 297, "symmetry": "T2g", "kinetic_energy_and_motion": "Cr 100%"}, {"frequency_cm-1": 311, "symmetry": "Eg", "kinetic_energy_and_motion": "Cr 100%"}], "optical_modes_by_where_symmetry_allows_them": {"Raman": "Eg + T2g", "infrared": "2T1u", "neither Raman nor infrared": "A2g + T1g + 2T2u"}}, "structure": {"cell": {"a": 4.509}, "sites": [["Cr", "6c", 0.25, 0, 0.5], ["Si", "2a", 0, 0, 0]], "relaxed_in": "r²SCAN", "starting_structure": "a measured one from the Crystallography Open Database"}, "ground_state": {"method": "r²SCAN", "program": "dft", "energy_above_hull_meV_per_atom": 0, "magnetic_order": "antiferromagnetic"}, "notes_on_the_results": {"notes": ["In r²SCAN the crystal has no gap, so any laser would be in resonance.", "A separate calculation of its harmonic spectrum, by frozen waves, found no imaginary mode at its own wavevectors.", "The remaining notes are on the crystal's structure and ground state.", "Learned potentials relaxed some other structures of this formula and put them higher, and DFT didn't calculate them, so one may still be lower.", "In its magnetic order, a distortion strains the crystal by up to 0.4%, which is averaged out in the structure that is given."]}, "run_times": {"this_property": ["r²SCAN finite-difference Γ-point phonons with their ground state (8 atoms, 1,024 k-points, spin-polarised): 14 min on 16 vCPUs (AMD EPYC)."]}}